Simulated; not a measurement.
{"formula": "Mn2WSi", "space_group": "P4/mmm", "property": "relaxed structure and formation energy", "method": {"name": "r²SCAN", "program": "dft", "known_error": "On alloys and other crystals with few anions or none in our tests, it missed measured formation enthalpies by 0.05 eV per atom and volumes by 1.5% on average. Its competing phases and elements may have used any of our builds. Put on one zero, their energies agreed within 0.13 meV per atom in nine of ten, but about one magnetic run in fifty ended in another state."}, "notes": ["A learned potential took the relaxation's first steps, and DFT finished it. No distortion of lower symmetry was looked for, except any that an order of spins or orbitals brings, so the crystal may be unstable against one.", "The values with spin–orbit coupling rest on a further run, with no atom moved. All the others leave it out.", "The hull is built from a list of measured and predicted phases of these elements, in the same method. Most of those were relaxed by a learned potential and then loosely by DFT, which in a few left the potential's cell as it was.", "In our tests the cohesive energies of 22 transition metals missed by 0.4 eV per atom on average, and a compound carries its elements' errors in proportion.", "The states at the Fermi level are averaged over about 0.1 eV."], "values": {"formation_energy_eV_per_atom": -0.041, "energy_above_hull_meV_per_atom": 219, "cohesive_energy_eV_per_atom": 4.81, "band_gap_eV": 0.0, "states_at_fermi_level_per_eV_per_atom": 0.24, "unenhanced_sommerfeld_coefficient_mJ_per_K2_per_mol_of_atoms": 0.57, "density_g_per_cm3": 11.15, "volume_Å3_per_atom": 11.98, "magnetic_order": "none", "formation_energy_with_spin_orbit_eV_per_atom": -0.036, "band_gap_with_spin_orbit_eV": 0.0, "states_at_fermi_level_with_spin_orbit_per_eV_per_atom": 0.25, "dimensions_of_bonding": 3, "is_polar": false, "nearest_neighbours_Å": {"Mn–Si": 2.47, "Mn–W": 2.53}, "neighbours": {"Mn": "4 Si at 2.47 Å, 4 W at 2.53 Å and 6 Mn (1 at 2.70, 1 at 2.91 and 4 at 2.92 Å)", "W": "8 Mn at 2.53 Å, 2 Si at 2.81 Å and 4 W at 2.92 Å", "Si": "8 Mn at 2.47 Å and 2 W at 2.81 Å"}, "shortest_distances_of_other_pairs_Å": {"Si–Si": 2.92}, "lowest_mixture_of_other_formulas": [{"formula": "Mn5Si3", "space_group": "P6_3/mcm", "share_of_atoms": 0.5, "formation_energy_eV_per_atom": -0.378, "structure_is_from": "the Materials Project"}, {"formula": "Mn3Si", "space_group": "I4/mmm", "share_of_atoms": 0.25, "formation_energy_eV_per_atom": -0.283, "structure_is_from": "our own calculations"}, {"formula": "W", "share_of_atoms": 0.25}], "energy_above_that_mixture_meV_per_atom": 219}, "structure": {"cell": {"a": 2.921, "c": 5.616}, "sites": [["Mn", "2g", 0, 0, 0.2593], ["W", "1c", 0.5, 0.5, 0], ["Si", "1d", 0.5, 0.5, 0.5]], "relaxed_in": "r²SCAN", "before_relaxation": {"source": "a calculated one from the Open Quantum Materials Database", "space_group": "P4/mmm", "cell": {"a": 2.939, "c": 5.637}, "sites": [["Mn", "2g", 0, 0, 0.2615], ["W", "1c", 0.5, 0.5, 0], ["Si", "1d", 0.5, 0.5, 0.5]]}}, "notes_on_the_results": {"notes": ["The formation energy is relative to antiferromagnetic δ-Mn (lower in r²SCAN than its usual form), bcc W and diamond Si.", "Another structure of this formula, one built by analogy with a form of WTc₂Si, in space group Fm-3m, lies 92 meV per atom below the crystal. That structure has a formation energy of −0.133 eV per atom and 11.9 Å³ per atom, and is listed with 4 atoms in its primitive cell. On its own mesh of k-points, that structure's gap is zero in r²SCAN.", "No lower state came from starting with parallel or opposed spins.", "Its electrons could fill whole bands, but these overlap the next by at least 1.20 eV."]}, "run_times": {"relaxation_and_ground_state": ["The learned potential PET-OMat, first guess at the structure, which DFT may not use (4 atoms): 8 s on 4 vCPUs (AMD EPYC).", "r²SCAN single point, 18 runs: from 5 s (4 atoms, 648 k-points, spin-polarised, light settings) to 26 s (8 atoms, 360 k-points, spin-polarised, light settings) on 4 vCPUs, summing to 3.8 min.", "r²SCAN relaxation (4 atoms, 810 k-points, 5 steps): 9 s on 4 vCPUs (Intel Xeon).", "r²SCAN relaxation, 5 runs: from 8 s to 17 s (both of those: 8 atoms, 400 k-points, spin-polarised, 9 steps) on 16 vCPUs, summing to 65 s.", "r²SCAN single point (4 atoms, 576 k-points, spin-polarised, light settings): 31 s on 4 vCPUs (Intel Xeon).", "r²SCAN single point with band energies (4 atoms, 968 k-points, bands at 369 k-points): 9 s on 4 vCPUs (Intel Xeon).", "r²SCAN single point with density of states (4 atoms, 2,744 k-points): 16 s on 4 vCPUs (Intel Xeon).", "r²SCAN+SOC single point with density of states (4 atoms, 2,744 k-points): 20 s on 16 vCPUs (Intel Xeon).", "Together these used 43 vCPU-minutes."]}}